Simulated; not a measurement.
{"formula": "ZrNb5", "space_group": "Cmmm", "property": "relaxed structure and formation energy", "method": {"name": "r²SCAN", "program": "dft", "known_error": "On alloys and other crystals with few anions or none in our tests, it missed measured formation enthalpies by 0.05 eV per atom and volumes by 1.5% on average. Its competing phases and elements may have used any of our builds. Put on one zero, their energies agreed within 0.13 meV per atom in nine of ten, but about one magnetic run in fifty ended in another state."}, "notes": ["A learned potential took the relaxation's first steps, and DFT finished it. No distortion of lower symmetry was looked for, except any that an order of spins or orbitals brings, so the crystal may be unstable against one.", "The hull is built from a list of measured and predicted phases of these elements, in the same method. Most of those were relaxed by a learned potential and then loosely by DFT, which in a few left the potential's cell as it was.", "In our tests the cohesive energies of 22 transition metals missed by 0.4 eV per atom on average, and a compound carries its elements' errors in proportion.", "The states at the Fermi level are averaged over about 0.1 eV.", "A label such as Nb1 counts that element's sites, in the structure's order.", "The formation energy is relative to ω-Zr (lower in r²SCAN than its usual form) and bcc Nb."], "structure": {"cell": {"a": 4.813, "b": 13.999, "c": 3.347}, "sites": [["Zr", "2a", 0, 0, 0], ["Nb", "2c", 0.5, 0, 0.5], ["Nb", "4i", 0, 0.3347, 0], ["Nb", "4j", 0, 0.1772, 0.5]], "relaxed_in": "r²SCAN", "before_relaxation": {"source": "a calculated one from the Alexandria database", "space_group": "Cmmm", "cell": {"a": 4.83, "b": 14.062, "c": 3.349}, "sites": [["Zr", "2a", 0, 0, 0], ["Nb", "2c", 0.5, 0, 0.5], ["Nb", "4i", 0, 0.3345, 0], ["Nb", "4j", 0, 0.1758, 0.5]]}}, "values": {"formation_energy_eV_per_atom": 0.059, "energy_above_hull_meV_per_atom": 59, "cohesive_energy_eV_per_atom": 6.25, "band_gap_eV": 0.0, "states_at_fermi_level_per_eV_per_atom": 1.51, "unenhanced_sommerfeld_coefficient_mJ_per_K2_per_mol_of_atoms": 3.57, "density_g_per_cm3": 8.18, "volume_Å3_per_atom": 18.79, "magnetic_order": "none", "dimensions_of_bonding": 3, "is_polar": false, "nearest_neighbours_Å": {"Nb–Nb": 2.77, "Zr–Nb": 2.93}, "neighbours": {"Zr": "12 Nb (4 at 2.93, 4 at 2.99 and 4 at 3.34 Å) and 2 Zr at 3.35 Å", "Nb1": "10 Nb (4 at 2.86, 2 at 3.35 and 4 at 3.46 Å) and 4 Zr at 2.93 Å", "Nb2": "12 Nb (8 at 2.77 to 2.94 and 4 at 3.35 to 3.38 Å) and 2 Zr at 3.34 Å", "Nb3": "12 Nb at 2.77 to 3.46 Å and 2 Zr at 2.99 Å"}, "lowest_mixture_of_other_formulas": [{"formula": "Nb", "share_of_atoms": 0.833}, {"formula": "Zr", "share_of_atoms": 0.167}], "energy_above_that_mixture_meV_per_atom": 59}, "notes_on_the_results": {"notes": ["Another structure of this formula, one from Alexandria in space group Cmmm too, lies 4 meV per atom below the crystal, which counts as a tie, and has nearly the same volume.", "No lower state came from starting with parallel or opposed spins."]}, "run_times": {"relaxation_and_ground_state": ["The learned potential PET-MAD, first guess at the structure, which DFT may not use (6 atoms): 12 s on 4 vCPUs (AMD EPYC).", "r²SCAN single point, 15 runs: from 7 s (6 atoms, 288 k-points, light settings) to 31 s (12 atoms, 144 k-points, spin-polarised, light settings) on 4 vCPUs, summing to 3.5 min.", "r²SCAN single point, 2 runs (12 atoms, 144 k-points, spin-polarised, light settings): 10 to 13 s each on 16 vCPUs (AMD EPYC).", "r²SCAN relaxation (6 atoms, 320 k-points, 7 steps): 17 s on 4 vCPUs (AMD EPYC).", "r²SCAN relaxation (6 atoms, 768 k-points, 6 steps): 11 s on 16 vCPUs (AMD EPYC).", "r²SCAN single point with band energies (6 atoms, 384 k-points, bands at 334 k-points): 5 s on 16 vCPUs (AMD EPYC).", "Together these used 27 vCPU-minutes."]}}